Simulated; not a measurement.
{"formula": "Sr2GaNbO6", "space_group": "C2/m", "property": "lattice thermal conductivity", "of": {"temperature_K": 600}, "method": {"name": "the phonons' Boltzmann equation with three-phonon, four-phonon and isotope scattering, and wave-like tunnelling between branches, on forces from r²SCAN", "program": "The DFT code, phono3py 4.13 and FourPhonon 1.3, with our own scripts for the force constants", "known_error": "In our test of r²SCAN near 300 K on 7 crystals with such strongly damped phonons, it was typically a factor of 1.4 from the measured value, and mostly too low."}, "notes": ["The crystal is taken as perfectly ordered, and any mixing of its elements on one kind of site, as in a solid solution, would usually lower the conductivity, and greatly if their masses differ widely.", "The conductivity is a mean over directions, for the perfect lattice as it is at 0 K, whether or not that survives to this temperature.", "The force constants were fitted to the forces in 142 randomly displaced supercells, with Born charges found by perturbation theory with r²SCAN.", "The strongest bonds set the cubic forces' share, which says little of a loosely held atom.", "The carriers' medians are weighted by the heat that each mode carries, and that of the free path needn't be the product of the other two. These medians follow whichever modes still carry the heat, so more scattering can raise them.", "Branches are counted from the lowest at each wavevector.", "The phonons' mesh has 810 wavevectors, and a listed mode's share of the heat is that of all its equivalent wavevectors together. The modes nearest Γ also stand for the longer waves that the mesh misses, so their shares, and those of the lowest frequencies, depend on the mesh. The four-phonon rates are sampled at random, so the lifetime and share of a mode that is scattered mostly that way can be far off.", "Tunnelling between branches is in the conductivity, and is left out of the shares of the heat and of the medians.", "An element's sites are numbered in the order in which the structure lists them.", "Wavevectors q are in the reciprocal axes of the conventional cell.", "The remaining notes are on the crystal's structure and ground state.", "In a wide-gap oxide of Ti, V, Nb, Ta, Mo or W, the gap in r²SCAN is typically 0 to 15% below the measured edge of absorption, by our tests."], "caution": "Some of these results are doubtful; see the notes after them.", "values": {"isochoric_heat_capacity_MJ_per_m3_K": 3.17}, "structure": {"cell": {"a": 9.652, "b": 5.574, "c": 5.593, "beta": 125.4}, "sites": [["Sr", "4i", 0.2503, 0, 0.7516], ["Ga", "2a", 0, 0, 0], ["Nb", "2d", 0, 0.5, 0.5], ["O", "4i", 0.2499, 0, 0.2887], ["O", "8j", 0.0199, 0.2498, 0.7699]], "relaxed_in": "r²SCAN", "starting_structure": "a calculated one from the Alexandria database"}, "ground_state": {"method": "r²SCAN", "program": "dft", "energy_above_hull_meV_per_atom": 0, "magnetic_order": "none"}, "notes_on_the_results": {"notes": ["The direction of the lowest principal value lies 3° from the normal to b and c.", "The conductivity would be 27% higher without four-phonon scattering, and 2% lower in the relaxation-time approximation.", "Our own correction for the longest sound waves, which phono3py's mesh samples poorly, gives 5% of the conductivity.", "The grains' walls are taken to scatter every phonon. The conductivity in grains includes 0.87 W/(m K) of tunnelling, which was calculated again with the walls' scattering added to the modes' widths. The values by axis within one grain include tunnelling.", "Tunnelling isn't calculated again for the mean values without four-phonon scattering and with one isotope of each element, but is held at 0.87 W/(m K).", "By the fitted force constants, the lowest optical mode at Γ is 46 cm⁻¹, with 99% of its kinetic energy on O (85% on O2 and 15% on O1); and the lowest mode of the waves that double the cell, at the zone-boundary point q = (1, 0, 0), is 37 cm⁻¹, with 67% of its kinetic energy on O (67% on O2) and 33% on Sr. Under 40 cm⁻¹ the fit can be off by tens of cm⁻¹, and can hide a weak instability. A mode can be low because its atoms are heavy, so these shares needn't show which atom is held most loosely. But a separate calculation by frozen waves gave 34 cm⁻¹ for the lowest optical mode at Γ. So at least one of the two calculations is off there, and the conductivity may be too.", "At 600 K its phonons are strongly damped. Heat then also shifts their frequencies, which is left out, and can change the value by a third or more.", "A separate calculation of its harmonic spectrum, by frozen waves, found no imaginary mode at its own wavevectors.", "The remaining notes are on the crystal's structure and ground state.", "The crystal's relaxation began in space group P2_1/c with 20 atoms in the primitive cell, and ended within 0.03 Å of the higher symmetry of space group C2/m."]}, "run_times": {"this_property": ["Drawing of randomly displaced supercells: 1 s on 4 vCPUs (AMD EPYC).", "r²SCAN single point, 122 runs: from 11 s (30 atoms, 9 k-points) to 35 s (40 atoms, 12 k-points) on 4 vCPUs (Intel Xeon), summing to 47 min.", "r²SCAN single point, 24 runs (50 atoms): from 6 s to 13 s (both of those: 9 k-points) on 16 vCPUs, summing to 3.7 min.", "r²SCAN DFPT permittivity and Born charges with their ground state (10 atoms, 4×4×4 k-mesh, further k-points of its own for the field's response): 16 s on 16 vCPUs (Intel Xeon).", "phono3py and FourPhonon, phonon Boltzmann transport with three-phonon scattering and randomly sampled four-phonon processes, after a fit of force constants to given forces (10 atoms, 810 three-phonon q-points): 5.3 min on 16 vCPUs (AMD EPYC).", "Together these used 5.6 vCPU-hours."]}}